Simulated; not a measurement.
{"formula": "SrYScTe4", "space_group": "P2/m", "property": "large polarons", "method": {"name": "r²SCAN+rVV10, by Fröhlich's model and Feynman's solution of it, from the band masses, the Born charges and the vibrations at Γ, with the response to a field in r²SCAN", "program": "dft", "known_error": "In our tests on six simple semiconductors and halides, the electrons' coupling lay within 20% of the value that follows from measurements in five (listed by Devreese, arXiv:cond-mat/0004497) and was half of it in CuCl (whose measured phonon we took from memory), and holes, edges of d or f bands and compounds of Pb, Bi or Po weren't tested."}, "notes": ["Spin–orbit coupling is left out. Where an edge is made of the levels of Te, other than s levels, it can change that carrier's mass severalfold, and the other values change with the mass.", "Masses are in electron masses, at the polar phonons' energy from each band edge, and α is the Fröhlich coupling. The model leaves out short-range forces, which can trap a carrier whatever its α.", "Here k is in the reciprocal vectors of the cell that is given.", "The remaining notes are on the crystal's structure and ground state.", "Without spin–orbit coupling, a narrow gap in r²SCAN+rVV10 of a compound of Sb, Te, Hg or Tl can be too wide as well as too narrow.", "With spin–orbit coupling a gap in r²SCAN+rVV10 is usually too narrow, so it needn't be nearer the real one than the gap without."], "caution": "Some of these results are doubtful; see the notes after them.", "structure": {"cell": {"a": 7.324, "b": 4.351, "c": 7.895, "beta": 107.87}, "sites": [["Sr", "1a", 0, 0, 0], ["Y", "1f", 0, 0.5, 0.5], ["Sc", "1g", 0.5, 0, 0.5], ["Te", "2m", 0.2576, 0, 0.729], ["Te", "2n", 0.2764, 0.5, 0.2731]], "relaxed_in": "r²SCAN+rVV10", "starting_structure": "a calculated one, made by putting other elements into a structure from the Materials Project or the Crystallography Open Database and relaxing it with the learned potential PET-OMat"}, "values": {"electron_frohlich_coupling": 1.11, "electron_polaron_binding_meV": 28, "electron_polaron_mass_m_e": 0.58, "hole_frohlich_coupling": 0.904, "hole_polaron_binding_meV": 22, "hole_polaron_mass_m_e": 0.37, "mean_longitudinal_polar_phonon_meV": 25}, "ground_state": {"method": "r²SCAN+rVV10", "program": "dft", "energy_above_hull_meV_per_atom": 36, "magnetic_order": "none"}, "notes_on_the_results": {"notes": ["ε∞ is 7.85 and ε₀ is 15.8, and 1/ε∞ − 1/ε₀, as a mean over directions, is 0.0638. The longitudinal polar modes that screen most lie between 21 and 30 meV.", "Electrons, at Γ: the conductivity mass is 0.45, and α uses ⟨√m⟩² = 0.55. Summed over the polar modes, α is 1.11, and with a mean phonon of 25 meV the length √(ħ/2mω) is 16.8 Å. The polaron is bound by 27.8 meV, and its mass is 0.58. With the band's anisotropy, the coupling is taken to add to the polaron's mass as α = 1.38 would in a round band. By direction and band, the masses run from about 0.28 to 2.9 or more, so one mass stands for them only roughly. Another valley at the zone-boundary point k = (0.5, 0.5, −0.5), 0.13 eV further from the gap, is left out.", "Holes, at Γ: the conductivity mass is 0.30, and α uses ⟨√m⟩² = 0.35. Summed over the polar modes, α is 0.90, and with a mean phonon of 24 meV the length √(ħ/2mω) is 21.1 Å. The polaron is bound by 22.4 meV, and its mass is 0.37. With the band's anisotropy, the coupling is taken to add to the polaron's mass as α = 1.06 would in a round band. By direction and band, the masses run from about 0.15 to 0.86 or more, so one mass stands for them only roughly.", "With so narrow a calculated gap, ε∞ and a light band's mass can be far off, and the polarons' values with them."]}, "run_times": {"this_property": ["r²SCAN+rVV10 finite-difference Γ-point phonons with their ground state (7 atoms, 168 k-points): 76 s on 16 vCPUs (AMD EPYC).", "r²SCAN DFPT permittivity and Born charges with their ground state (7 atoms, 168 k-points, 360-point k-mesh for the density and further k-points of its own for the field's response): 15 min on 4 vCPUs (AMD EPYC 7R43).", "r²SCAN+rVV10 single point with band energies (7 atoms, 100 k-points, bands at 105 k-points): 9 s on 16 vCPUs (Intel Xeon).", "r²SCAN+rVV10 single point with band energies, 3 runs (7 atoms, 100 k-points): from 19 s (bands at 11 k-points) to 20 s (bands at 15 k-points) on 4 vCPUs (Intel Xeon), summing to 58 s.", "Together these used 86 vCPU-minutes."]}}